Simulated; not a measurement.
{"formula": "Nb2CrPt9", "space_group": "P4/mmm", "property": "plasma frequency and Fermi velocity", "method": {"name": "r²SCAN", "program": "The DFT code and BoltzTraP2 26.3.1", "known_error": "In our tests on 28 metals, its plasma frequencies missed the measured ones by 13% in the median and were mostly too high, most of all in the magnets Fe and FeSn, at 1.7 and 2.6 times the measured."}, "notes": ["BoltzTraP2 interpolated the bands from 702 irreducible k-points. The sums over the Fermi surface are at 300 K, without spin–orbit coupling. The plasma frequency is Drude's, unscreened. All electrons are taken to have one mean free path λ, which isn't calculated. Correlations that make electrons heavier are left out.", "These are the figures of the magnetic order that is given, and can change much with that order.", "The remaining notes are on the crystal's structure and ground state.", "r²SCAN puts the magnetic metals Cr, Fe and Co too low in energy beside many of their compounds, so one that has been made can seem unstable, most of all where that element is among its competing phases.", "r²SCAN can give a metal moments that are too large, or that the real one lacks, and can choose the wrong order."], "caution": "The crystal's structure or ground state is in some doubt; see the notes after the results.", "values": {"plasma_frequency_eV": 2.58, "rms_fermi_velocity_1e5_m_per_s": 3.79, "resistivity_times_mean_free_path_1e-16_ohm_m2": 33.0, "lowest_plasma_frequency_eV": 2.04, "highest_plasma_frequency_eV": 2.81, "resistivity_times_mean_free_path_along_best_axis_1e-16_ohm_m2": 28.7, "resistivity_times_mean_free_path_along_worst_axis_1e-16_ohm_m2": 47.1, "spin_polarisation_of_current_percent": 31}, "structure": {"cell": {"a": 3.96, "c": 11.845}, "sites": [["Nb", "2g", 0, 0, 0.3256], ["Cr", "1a", 0, 0, 0], ["Pt", "1c", 0.5, 0.5, 0], ["Pt", "2e", 0, 0.5, 0.5], ["Pt", "2h", 0.5, 0.5, 0.3355], ["Pt", "4i", 0, 0.5, 0.1698]], "relaxed_in": "r²SCAN", "starting_structure": "a calculated one from the Alexandria database"}, "ground_state": {"method": "r²SCAN", "program": "dft", "energy_above_hull_meV_per_atom": 19, "magnetic_order": "ferromagnetic", "kind_of_order_is_decided_in_this_method": false}, "notes_on_the_results": {"notes": ["The plasma frequency is 2.81 eV in the ab plane and 2.04 along c, with a root mean square of 2.58.", "The resistivity times λ is 28.7 × 10⁻¹⁶ Ω m² in the ab plane and 47.1 along c, with a harmonic mean of 33.0.", "The mean plasma frequency is 2.08 eV for the majority spin and 1.52 eV for the minority spin, which add in squares. In these sums the two spins have 0.18 and 0.09 states per eV and atom, with root-mean-square velocities of 3.73 and 3.91 × 10⁵ m/s. With one relaxation time, the current's spin polarisation is 31%, in favour of the majority spin.", "The remaining notes are on the crystal's structure and ground state.", "The magnetic order is undecided, since the lowest states are too close to rank with confidence."]}, "run_times": {"this_property": ["r²SCAN single point with band energies, 8 runs (12 atoms, 648 k-points, spin-polarised): from 19 s (bands at 126 k-points) to 81 s (bands at 351 k-points) on 16 vCPUs, summing to 5.8 min.", "BoltzTraP2, band interpolation and Boltzmann transport, 4 runs (12 atoms, 22 bands): from 7 s (56 irreducible k-points) to 18 s (702 irreducible k-points) on 4 vCPUs (AMD EPYC), summing to 44 s.", "Together these used 95 vCPU-minutes."]}}